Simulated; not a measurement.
{"formula": "La4C2N5", "space_group": "C2/m", "property": "orbital make-up of the electronic states", "method": {"name": "r²SCAN, with Löwdin's projections of the states", "program": "our DFT code", "known_error": "In our tests on 61 crystals, our DFT code and VASP agreed within 0.05 eV on a centre and 1 point on a share nine times in ten, but another choice of orbitals often changes a share by 10 to 60% of itself, and typically moves a centre by 0.1 eV, or by 0.3 for an early metal's d and 0.7 for a metal's p."}, "notes": ["Our DFT code projects the states on free atoms' orbitals, made orthogonal by Löwdin's method, and our own script averages over energy, so counts and shares are approximate.", "A shell's centre is the mean energy of the middle 80% of its filled states, over all its element's atoms, and its marks are the means around their 10% and 90% points. Its count includes its share of the bonds, so a formally empty shell has one too.", "What a shell has below the lowest energy that is counted, as in the 2s bands of N, O and F, is left out, so its count can be short.", "Energies are from the Fermi level, and states are counted down to −12 eV. A shell may have gaps between its marks, so its centre is a mean and needn't be a level. Weight in a distant band can pull a mark far out, and the centre too.", "Densities of states are of both spins, and are converged to about 5%, except beside narrow peaks and in dips. Those at the Fermi level are averaged over about 0.1 eV, so beside a steep edge they take in its tail.", "The rest of the states lies in shells that aren't named, such as most elements' outer s, or in no orbital, as between the atoms. Most metals' empty p shells aren't projected on, so their neighbours' counts and shares take in part of that weight.", "The d shell of La is wide enough to take in part of the neighbours' states, so its weight in the filled states and at the Fermi level can be too high.", "The f shell of La is empty in the free atom, so its count is mixed in from other states, and its weight in the filled states and at the Fermi level depends much on the projection."], "values": {"filled_shells": {"La 5d": {"electrons_per_atom": 1.5, "centre_eV": -3.59, "lower_mark_eV": -7.2, "upper_mark_eV": -0.6}, "La 4f": {"electrons_per_atom": 0.2, "centre_eV": -2.71, "lower_mark_eV": -6.0, "upper_mark_eV": -0.4}, "C 2p": {"electrons_per_atom": 1.7, "centre_eV": -6.4, "lower_mark_eV": -7.8, "upper_mark_eV": -1.9}, "N 2p": {"electrons_per_atom": 3.8, "centre_eV": -4.2, "lower_mark_eV": -7.6, "upper_mark_eV": -2.3}}, "states_at_the_fermi_level_per_eV_per_atom": 0.25, "mean_states_per_eV_per_atom_in_ranges_from_the_fermi_level": {"−1.5 to 0 eV": 0.13, "−0.3 to 0 eV": 0.24, "0 to 0.3 eV": 0.27, "0 to 1.5 eV": 0.35}, "shares_at_the_fermi_level_percent": {"La 5d": 69, "La 4f": 11, "N 2p": 9, "C 2p": 5, "the rest": 6}, "states_at_the_fermi_level_per_eV_per_atom_of_its_element": {"La 5d": 0.48, "La 4f": 0.079, "C 2p": 0.063, "N 2p": 0.048}}, "structure": {"cell": {"a": 12.345, "b": 3.758, "c": 8.996, "beta": 130.05}, "sites": [["La", "4i", 0.077, 0, 0.3397], ["La", "4i", 0.3093, 0, 0.8865], ["C", "4i", 0.425, 0, 0.4068], ["N", "2a", 0, 0, 0], ["N", "4i", 0.3101, 0, 0.4064], ["N", "4i", 0.3927, 0, 0.2229]], "relaxed_in": "r²SCAN", "starting_structure": "a calculated one from the Open Quantum Materials Database"}, "ground_state": {"method": "r²SCAN", "program": "our DFT code", "energy_above_hull_meV_per_atom": 40, "magnetic_order": "none"}, "notes_on_the_results": {"notes": ["Within 1.5 eV of the Fermi level the density of states, per eV and atom and averaged over about 0.1 eV, is highest (0.64) at the upper end of that range. Within 1.5 eV of the Fermi level it is lowest (0.081) at −1.15 eV."]}, "run_times": {"this_property": ["Our DFT code, r²SCAN single point with density of states (11 atoms, 10×10×10 k-mesh, 19×19×19 k-mesh for the density of states): 1.9 min on 16 vCPUs (AMD EPYC)."]}}